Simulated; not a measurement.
{"formula": "GeV2O4F2", "space_group": "Pnma", "property": "magnetocrystalline anisotropy and orbital moments", "method": {"name": "r²SCAN with spin–orbit coupling, in the projected form, by second variation, without the spins' canting", "program": "dft", "known_error": "Our tests hardly cover such a crystal, and so don't give its error. r²SCAN has no unique form for spins that can tilt. On 60 random magnets with small cells, in the DFT code but with older PAW data and coarser k-meshes, the spin–orbit part in its multicollinear form, which we trust less, differed from the projected form's by a median of 21%, and had the other sign for 6."}, "notes": ["Spin–orbit coupling is added to the collinear state by second variation. In r²SCAN the spin moments within atomic spheres are V ±1.48 μB. This calculation leaves out the U, so its moments and gap differ from the ground state's. Without spin–orbit coupling, and on a rough k-mesh, the gap is about 0.9 eV.", "The anisotropy is for 0 K, and includes the dipolar energy. We haven't tested the orbital moments against measurements.", "The remaining notes are on the crystal's structure and ground state.", "In our tests on oxides, the gap in r²SCAN with a U missed measured ones by 0.5 eV on average, and was about as often too wide as too narrow.", "r²SCAN+U can choose the wrong magnetic order, or give one to a crystal that really has none."], "caution": "Some of these results are doubtful; see the notes after them.", "structure": {"cell": {"a": 9.4, "b": 8.972, "c": 4.9}, "sites": [["Ge", "4c", 0.058, 0.25, 0.102], ["V", "8d", 0.1302, 0.5849, 0.4106], ["O", "4c", 0.2418, 0.25, 0.0528], ["O", "4c", 0.4662, 0.25, 0.7136], ["O", "8d", 0.0048, 0.0909, 0.2871], ["F", "8d", 0.2523, 0.5633, 0.0891]], "relaxed_in": "r²SCAN+U (U = 1 eV on V)", "starting_structure": "a measured one from the Crystallography Open Database"}, "values": {"anisotropy_constant_MJ_per_m3": 0.12, "anisotropy_energy_meV_per_magnetic_atom": 0.038, "easy_axis": "c", "hard_axis": "a", "direction_is_clear_of_the_known_error": false, "orbital_moments_μB": {"spins along c": {"V": -0.033}, "spins along b": {"V": -0.026}}}, "ground_state": {"method": "r²SCAN+U", "program": "dft", "energy_above_hull_meV_per_atom": 0, "magnetic_order": "antiferromagnetic"}, "notes_on_the_results": {"notes": ["In the calculated order, spins are opposed in all of the V–V pairs at 2.96 Å and in all at 3.01 Å. The real crystal's pattern can be another.", "These values may be far off, even in sign, since it is an insulator whose V has 2 of one spin's d orbitals, and none of the other's, over 80% full.", "The easiest direction comes out as c. Spins along b cost 0.0376 meV per magnetic atom more, and along a, the hardest, 0.0834. The barrier between the first two is K = 0.117 MJ/m³. K is less than semilocal functionals usually miss by in an insulator, so which direction is easier isn't settled.", "In meV per magnetic atom, the energy along b less that along c is made of +0.0230 from spin–orbit coupling in second variation and +0.0146 from the dipolar fields between the atoms (without a sample's shape). Half the change in each element's spin–orbit energy is Ge −0.0011, V +0.0231, O +0.0008, F +0.0002. That splits what two elements cause together equally between them, and would add up to the first part if second order were exact.", "Orbital moments are means over a site's atoms, projected on orthogonalised (Löwdin) atomic orbitals, in second variation, and positive where parallel to the atom's spin.", "The dipolar part is summed over the spin density of the run without spin–orbit coupling. It leaves out each atom's field on itself, taking an atom to be all the points that lie nearest to it. With touching spheres as the atoms, it would be +0.0147 meV per magnetic atom, in place of +0.0146.", "In its projected form, r²SCAN sees the spin density only along the direction that is being tested, so a tilt of the spins away from that direction has no exchange field. Symmetry lets the spins cant when they lie along some of these directions. The projected form leaves out the energy of that canting, which can exceed the whole anisotropy, and reverse its sign. Second variation in the multicollinear form, which includes canting but can also give an ion a false anisotropy, above all one of spin ½, would make the whole energy along b less that along c +0.0140 meV per magnetic atom, in place of +0.0376.", "The finest k-mesh has 432 points, with a smearing of 0.05 eV. The directions are compared by their free energies at that smearing. The PAW data and the cutoff, of 627 eV, are the defaults of the DFT code."]}, "run_times": {"this_property": ["r²SCAN single point, 2 runs (36 atoms, spin-polarised): 54 s (45 k-points) and 62 s (54 k-points) on 8 vCPUs (Intel Xeon).", "NumPy and SciPy, dipolar sum over the spin density: 24 s on 8 vCPUs (Intel Xeon).", "r²SCAN single point with force-theorem magnetic anisotropy, continued from the converged state, 2 runs (36 atoms, 54 k-points, 432-point k-mesh for the non-self-consistent bands, spin-polarised): 7.8 to 11 min each on 8 vCPUs (Intel Xeon).", "Together these used 2.8 vCPU-hours."]}}